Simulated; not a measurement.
{"formula": "C20H15BrN2OS", "space_group": "P-1", "property": "electric field gradients and quadrupole couplings", "method": {"name": "r²SCAN+rVV10", "program": "dft", "known_error": "In our tests on 74 crystals, 83 quadrupole couplings of various elements lay typically 10% from the measured ones, and within 25% four times in five, though small ones can be far off."}, "notes": ["The gradients are for atoms at rest. Vzz is the tensor's principal value of largest size. A coupling is the size of eQVzz/h, for the isotope's tabulated quadrupole moment Q (Stone, IAEA, INDC(NDS)-0833, 2021). A site's number counts its element's sites in the structure's order.", "Our tests had no ²H, and no ¹⁴N in a molecule. Where water or a CH₃, NH₃ or NH₄ group turns, a measured coupling is an average, and can be far smaller.", "The remaining notes are on the crystal's structure and ground state.", "In a crystal of molecules, the gap in r²SCAN+rVV10 was typically 35 to 45% narrower than by G₀W₀ in our tests."], "caution": "Some of these results are doubtful; see the notes after them.", "structure": {"cell": {"a": 6.668, "b": 9.818, "c": 13.128, "alpha": 90.18, "beta": 80.49, "gamma": 90.7}, "sites": [["C", "2i", 0.0171, 0.4164, 0.143], ["C", "2i", 0.0409, 0.7193, 0.8634], ["C", "2i", 0.0736, 0.1737, 0.4926], ["C", "2i", 0.0825, 0.1742, 0.2804], ["C", "2i", 0.1024, 0.8402, 0.6533], ["C", "2i", 0.1063, 0.8397, 0.5473], ["C", "2i", 0.1102, 0.4822, 0.8815], ["C", "2i", 0.1842, 0.8951, 0.2121], ["C", "2i", 0.2049, 0.0989, 0.1027], ["C", "2i", 0.2232, 0.7556, 0.895], ["C", "2i", 0.2205, 0.6687, 0.2888], ["C", "2i", 0.2576, 0.1894, 0.4261], ["C", "2i", 0.2629, 0.1906, 0.3197], ["C", "2i", 0.2956, 0.5169, 0.9103], ["C", "2i", 0.3106, 0.7928, 0.2536], ["C", "2i", 0.3511, 0.6532, 0.9179], ["C", "2i", 0.3299, 0.5706, 0.331], ["C", "2i", 0.3769, 0.2774, 0.6934], ["C", "2i", 0.4681, 0.4011, 0.6617], ["C", "2i", 0.4877, 0.1804, 0.7361], ["H", "2i", 0.0694, 0.1696, 0.5753], ["H", "2i", 0.0651, 0.3758, 0.8795], ["H", "2i", 0.0634, 0.648, 0.282], ["H", "2i", 0.1616, 0.4414, 0.1665], ["H", "2i", 0.2409, 0.8528, 0.6855], ["H", "2i", 0.2497, 0.8522, 0.4953], ["H", "2i", 0.2204, 0.2555, 0.6876], ["H", "2i", 0.262, 0.8627, 0.9019], ["H", "2i", 0.26, 0.474, 0.3572], ["H", "2i", 0.3975, 0.2034, 0.457], ["H", "2i", 0.3953, 0.4368, 0.9277], ["H", "2i", 0.4051, 0.2062, 0.2672], ["H", "2i", 0.4255, 0.9559, 0.1002], ["H", "2i", 0.4145, 0.084, 0.7604], ["H", "2i", 0.4942, 0.6809, 0.9419], ["O", "2i", -0.0001, 0.8986, 0.2372], ["N", "2i", 0.0839, 0.1774, 0.171], ["N", "2i", 0.2913, 0.9878, 0.1431], ["S", "2i", 0.2562, 0.1333, 0.9763], ["Br", "2i", 0.3092, 0.536, 0.6115]], "relaxed_in": "r²SCAN+rVV10", "starting_structure": "a measured one from the Crystallography Open Database"}, "values": {"sites": {"C1": {"Vzz_1e21_V_per_m2": 2.66, "asymmetry": 0.24}, "C2": {"Vzz_1e21_V_per_m2": -3.01, "asymmetry": 0.49}, "C3": {"Vzz_1e21_V_per_m2": 3.13, "asymmetry": 0.01}, "C4": {"Vzz_1e21_V_per_m2": -2.93, "asymmetry": 0.43}, "C5": {"Vzz_1e21_V_per_m2": 2.72, "asymmetry": 0.24}, "C6": {"Vzz_1e21_V_per_m2": 2.9, "asymmetry": 0.15}, "C7": {"Vzz_1e21_V_per_m2": 3.05, "asymmetry": 0.07}, "C8": {"Vzz_1e21_V_per_m2": 3.23, "asymmetry": 0.81}, "C9": {"Vzz_1e21_V_per_m2": 2.11, "asymmetry": 0.96}, "C10": {"Vzz_1e21_V_per_m2": 2.81, "asymmetry": 0.19}, "C11": {"Vzz_1e21_V_per_m2": 3.22, "asymmetry": 0.06}, "C12": {"Vzz_1e21_V_per_m2": 2.91, "asymmetry": 0.15}, "C13": {"Vzz_1e21_V_per_m2": 2.52, "asymmetry": 0.25}, "C14": {"Vzz_1e21_V_per_m2": 3.04, "asymmetry": 0.1}, "C15": {"Vzz_1e21_V_per_m2": 2.03, "asymmetry": 0.63}, "C16": {"Vzz_1e21_V_per_m2": 3.05, "asymmetry": 0.08}, "C17": {"Vzz_1e21_V_per_m2": 2.66, "asymmetry": 0.23}, "C18": {"Vzz_1e21_V_per_m2": 2.83, "asymmetry": 0.28}, "C19": {"Vzz_1e21_V_per_m2": -3.63, "asymmetry": 0.34}, "C20": {"Vzz_1e21_V_per_m2": 3.22, "asymmetry": 0.06}, "H1": {"Vzz_1e21_V_per_m2": 2.85, "asymmetry": 0.06, "isotope": "2H", "quadrupole_coupling_size_MHz": 0.197, "highest_NQR_line_MHz": 0.151}, "H2": {"Vzz_1e21_V_per_m2": 2.84, "asymmetry": 0.05, "isotope": "2H", "quadrupole_coupling_size_MHz": 0.196, "highest_NQR_line_MHz": 0.15}, "H3": {"Vzz_1e21_V_per_m2": 2.88, "asymmetry": 0.04, "isotope": "2H", "quadrupole_coupling_size_MHz": 0.199, "highest_NQR_line_MHz": 0.151}, "H4": {"Vzz_1e21_V_per_m2": 2.87, "asymmetry": 0.07, "isotope": "2H", "quadrupole_coupling_size_MHz": 0.198, "highest_NQR_line_MHz": 0.152}, "H5": {"Vzz_1e21_V_per_m2": 2.91, "asymmetry": 0.07, "isotope": "2H", "quadrupole_coupling_size_MHz": 0.201, "highest_NQR_line_MHz": 0.154}, "H6": {"Vzz_1e21_V_per_m2": 2.88, "asymmetry": 0.06, "isotope": "2H", "quadrupole_coupling_size_MHz": 0.199, "highest_NQR_line_MHz": 0.153}, "H7": {"Vzz_1e21_V_per_m2": 2.88, "asymmetry": 0.05, "isotope": "2H", "quadrupole_coupling_size_MHz": 0.199, "highest_NQR_line_MHz": 0.152}, "H8": {"Vzz_1e21_V_per_m2": 2.76, "asymmetry": 0.06, "isotope": "2H", "quadrupole_coupling_size_MHz": 0.191, "highest_NQR_line_MHz": 0.146}, "H9": {"Vzz_1e21_V_per_m2": 2.84, "asymmetry": 0.07, "isotope": "2H", "quadrupole_coupling_size_MHz": 0.196, "highest_NQR_line_MHz": 0.151}, "H10": {"Vzz_1e21_V_per_m2": 2.89, "asymmetry": 0.06, "isotope": "2H", "quadrupole_coupling_size_MHz": 0.2, "highest_NQR_line_MHz": 0.153}, "H11": {"Vzz_1e21_V_per_m2": 2.88, "asymmetry": 0.05, "isotope": "2H", "quadrupole_coupling_size_MHz": 0.199, "highest_NQR_line_MHz": 0.152}, "H12": {"Vzz_1e21_V_per_m2": 2.85, "asymmetry": 0.07, "isotope": "2H", "quadrupole_coupling_size_MHz": 0.197, "highest_NQR_line_MHz": 0.151}, "H13": {"Vzz_1e21_V_per_m2": 2.97, "asymmetry": 0.21, "isotope": "2H", "quadrupole_coupling_size_MHz": 0.205, "highest_NQR_line_MHz": 0.164}, "H14": {"Vzz_1e21_V_per_m2": 2.85, "asymmetry": 0.05, "isotope": "2H", "quadrupole_coupling_size_MHz": 0.197, "highest_NQR_line_MHz": 0.15}, "H15": {"Vzz_1e21_V_per_m2": 2.81, "asymmetry": 0.06, "isotope": "2H", "quadrupole_coupling_size_MHz": 0.194, "highest_NQR_line_MHz": 0.149}, "O": {"Vzz_1e21_V_per_m2": -15.6, "asymmetry": 0.08, "isotope": "17O", "quadrupole_coupling_size_MHz": 9.65, "highest_NQR_line_MHz": 2.89}, "N1": {"Vzz_1e21_V_per_m2": -8.68, "asymmetry": 0.09, "isotope": "14N", "quadrupole_coupling_size_MHz": 4.29, "highest_NQR_line_MHz": 3.31}, "N2": {"Vzz_1e21_V_per_m2": -7.58, "asymmetry": 0.42, "isotope": "14N", "quadrupole_coupling_size_MHz": 3.75, "highest_NQR_line_MHz": 3.2}, "S": {"Vzz_1e21_V_per_m2": 19.2, "asymmetry": 0.96, "isotope": "33S", "quadrupole_coupling_size_MHz": 32.2, "highest_NQR_line_MHz": 18.4}, "Br": {"Vzz_1e21_V_per_m2": 74.3, "asymmetry": 0.08, "Vzz_axis": "towards a neighbouring C", "isotope": "79Br", "quadrupole_coupling_size_MHz": 555, "highest_NQR_line_MHz": 278}}}, "ground_state": {"method": "r²SCAN+rVV10", "program": "dft", "energy_above_hull_meV_per_atom": 240, "magnetic_order": "none"}, "notes_on_the_results": {"notes": ["By Löwdin's projections, Br's p orbital along the axis of Vzz holds 1.19 electrons, and the two across it 1.94 each on average. These counts move charge from anions to cations, so they compare only between sites with like neighbours, and to about 0.03 electron. In our tests such counts followed large changes of a gradient, but not always those of about 10%.", "Where the asymmetry is near 1, Vzz's sign and axis say little.", "The remaining notes are on the crystal's structure and ground state.", "Its volume ends 5% smaller than in the measured structure from which it began. The calculation leaves out thermal and zero-point expansion."]}, "run_times": {"this_property": ["r²SCAN+rVV10 single point with electric field gradients (80 atoms, 48 k-points): 29 s on 16 vCPUs (AMD EPYC).", "r²SCAN+rVV10 single point (80 atoms, 48 k-points): 2.5 min on 16 vCPUs (Intel Xeon).", "Together these used 47 vCPU-minutes."]}}